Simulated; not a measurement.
{"formula": "SnMo(PO4)2", "space_group": "C2/m", "property": "band gap and magnetic moments under pressure", "method": {"name": "r²SCAN+U (U = 2.7 eV on Mo), from cells of slightly less and more volume with the shape and atoms relaxed, at 0 K", "program": "dft", "known_error": "In our tests of r²SCAN on nine mostly stiff crystals without moments, the gap's dE/d ln V was on average 1.0 eV from the measured one and its dE/dP 7 meV per GPa, though a soft crystal's error per GPa can be many times that, and those tests say nothing of a magnet's slopes."}, "notes": ["The slopes leave out spin–orbit coupling, which can change them.", "The remaining notes are on the crystal's structure and ground state.", "The gap in r²SCAN+U may be too narrow, but a U on Mo or W can also open a gap in a crystal that is really a metal.", "r²SCAN+U can choose the wrong magnetic order, or give one to a crystal that really has none."], "caution": "Some of these results are doubtful; see the notes after them.", "values": {"gap_slope_with_pressure_meV_per_GPa": null, "gap_slope_with_log_volume_eV": null, "least_direct_gap_slope_with_log_volume_eV": null, "log_moment_slope_with_log_volume": 0.04, "hydrostatic_bulk_modulus_GPa": 58.4}, "structure": {"cell": {"a": 8.051, "b": 5.332, "c": 7.435, "beta": 92.46}, "sites": [["Sn", "2a", 0, 0, 0], ["Mo", "2c", 0, 0, 0.5], ["P", "4i", 0.3646, 0, 0.7215], ["O", "4i", 0.2396, 0, 0.5574], ["O", "4i", 0.2905, 0, 0.9039], ["O", "8j", 0.0264, 0.2616, 0.2984]], "relaxed_in": "r²SCAN+U (U = 2.7 eV on Mo)", "starting_structure": "a calculated one from the Alexandria database"}, "ground_state": {"method": "r²SCAN+U", "program": "dft", "energy_above_hull_meV_per_atom": 92, "band_gap_eV": 1.47, "band_gap_with_spin_orbit_eV": 1.47, "magnetic_order": "antiferromagnetic"}, "notes_on_the_results": {"notes": ["With 2% less and more volume (steps of 0.02 in ln V), and the shape and atoms relaxed, in the same magnetic order, the pressure changes by +1.21 and −1.13 GPa, which is a bulk modulus of 58.4 GPa. Each 1% of volume changes a by 0.54%, b by 0.06% and c by 0.37%, and the angles too.", "With no strain, the r²SCAN+U gap comes out at 1.61 eV when the crystal is relaxed again, and not 1.47, so no slope is given. From the squeezed cell to the stretched one, the conduction bands begin 1.565, 1.607 and 1.645 eV above the top of the valence bands.", "The integral of the spin density's size, which is 0.18 μB per atom, changes by −0.07% when squeezed and by +0.09% when stretched, so d ln m/d ln V is 0.04.", "Its elastic constants didn't settle whether the structure is mechanically stable, and these results are for it with its symmetry kept."]}, "run_times": {"this_property": ["r²SCAN+U relaxation in a fixed cell, 11 runs (24 atoms, 128 k-points, spin-polarised): from 54 s (4 steps) to 3.7 min (15 steps) on 16 vCPUs (AMD EPYC), summing to 23 min.", "r²SCAN+U single point with band energies, 3 runs (24 atoms, 128 k-points, bands at 82 k-points, spin-polarised): 45 to 50 s each on 16 vCPUs (AMD EPYC), summing to 2.4 min.", "Together these used 6.8 vCPU-hours."]}}